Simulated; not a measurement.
{"material": "amorphous SiO₂/largely crystalline HfO₂ with an oxide layer of 50% Cs and 50% Hg", "family": "dipole layers between amorphous silica and largely crystalline hafnia", "design": {"dopant": "Hg", "codopant": "Cs", "share": 50}, "added_cations_1e14_per_cm2": {"Cs": 3.63, "Hg": 3.63}, "method": "Learned potentials made this structure. NEP89 quenched the two films, and PET-MAD relaxed them, and then, with every mass set to 25 u, melted the middle of the stack at 5000 K, held it at 3200 K for 4.5 ps, cooled it to 1400 K in 9 ps and then to 100 K, and relaxed it. r²SCAN at 500 eV (PAW, Γ point, dipole correction) then relaxed it for up to 12 steps, towards 0.12 eV/Å. Atoms tagged 0 stayed where the potentials put them, and those tagged 2 moved as one body. The undoped stacks' and crystalline oxides' values were calculated beforehand in the DFT code, with the same PAW files. A threshold shift is the vacuum step of a blank, which is the same stack with a layer of HfO₂, less this stack's.", "check_against_measurements": "This method missed its check: for six elements, differences between mean shifts were 0.32 V off, where 0.25 was allowed and predicting no change gives 0.44. That supports a large change's direction, and not its size. The other quantities are unchecked. No measured shift was compared for Cs. No measured shift was compared for Hg.", "limits": "There is no silicon channel, gate metal or fixed charge, and the layer was put at the interface by hand. The potentials have no explicit long-range electrostatics. PET-MAD's energies favour large dipoles more than r²SCAN's do, so it probably exaggerates differences between layers. The slab's free faces can set its gap. The melt's height is fixed by an assumed volume for each oxide, which the added thickness mostly repeats.", "note": "This is one small glass. Its step scatters from glass to glass by 0.6 to 1.2 V, depending on the layer, so only the mean of many is a prediction. A state's shares are as the DFT code divides it among the atoms, and another division would give other shares.", "zero_of_the_shifts": "The blank only adds HfO₂ to HfO₂, which should shift nothing, yet its vacuum step lies 0.26 ± 0.05 V from that of the stack with no layer, for an unknown cause. So the zero of these shifts is unsure by about that much, and those from the blank were mostly more negative than the measured ones.", "threshold_shift_of_all_cells_V": {"mean": -1.656, "standard_error": 0.107, "cells": 99, "mean_from_the_stack_with_no_layer": -1.392}, "r2SCAN": {"vacuum_step_hafnia_less_silica_eV": 1.761, "slab_gap_eV": 1.211, "highest_filled_state_shares": {"Si": 0.0, "O": 0.95, "Hf": 0.05, "Hg": 0.01, "Cs": 0.0}, "lowest_empty_state_shares": {"Si": 0.0, "O": 0.44, "Hf": 0.03, "Hg": 0.51, "Cs": 0.02}, "threshold_shift_V": -2.157, "largest_force_left_eV_per_angstrom": 0.175, "dopants": {"Cs": {"effective_coordination_number": 5.61, "oxygen_bond_angstrom": 3.078, "share_of_its_oxygens_on_Si": 0.65, "share_of_its_oxygens_on_Hf": 0.4}, "Hg": {"effective_coordination_number": 2.33, "oxygen_bond_angstrom": 2.223, "share_of_its_oxygens_on_Si": 0.0, "share_of_its_oxygens_on_Hf": 1.0}}, "Si_O_Si_bridges": 46, "oxygens_on_one_Si": 4, "O_O_bonds": 1}, "structure_from_the_learned_potentials": {"cell_angstrom": [10.5, 10.5, 31.0], "elements": "Si O O Si Si Si Si O O Si Si O Si O O O O O O Si O O Si O O O O Si O Si O Si O O O O O O Si O O O Si O Si O Si Si O Si O Si Si O O Si O O O O O O O Si O Si O O O O O O O O O O Hf O O O O O O Hf Hf O Hf Hf Hf Hf O Hf O O Hf Hf Hf O O O O O O Hf Hf O O O O O O O Hf O O Hf O O O O O Hf O Hf O O O O O O O Hf O Hf O Hf Hf O O O Hf O Hf Hf O O O Hg Cs Hg Hg Cs O Cs O O Cs Hg", "tags": "11100111110010101000110110011010100010101011100001110010100110110111010111121121121111111211121121112122112111212211122121112212122112112111221111111111111111", "positions_angstrom": [[0.45, 0.801, 13.215], [4.233, 4.266, 10.883], [3.317, 7.954, 11.675], [3.596, 3.694, 6.726], [5.059, 10.08, 8.545], [7.416, 4.704, 12.219], [2.211, 4.484, 14.496], [10.053, 10.182, 12.397], [9.639, 1.048, 18.637], [1.75, 7.369, 11.77], [6.963, 6.134, 8.313], [6.933, 4.547, 8.603], [10.003, 9.33, 11.025], [4.485, 0.013, 5.335], [5.98, 4.306, 12.892], [4.47, 0.942, 7.849], [0.663, 0.414, 14.705], [0.477, 1.61, 7.992], [4.698, 9.013, 7.398], [1.615, 8.083, 7.184], [3.336, 4.799, 13.34], [10.201, 5.817, 9.446], [4.222, 6.594, 6.678], [0.007, 4.093, 11.376], [7.698, 3.738, 10.932], [10.227, 4.294, 7.335], [6.672, 10.283, 8.712], [4.439, 9.036, 11.366], [4.206, 2.395, 12.731], [5.058, 1.201, 6.332], [8.641, 4.365, 13.229], [3.952, 9.093, 5.934], [9.96, 10.404, 9.803], [4.401, 7.62, 5.398], [2.312, 8.982, 5.975], [0.42, 6.954, 7.112], [1.244, 7.275, 13.238], [8.428, 6.353, 7.61], [4.248, 3.094, 9.735], [5.656, 6.439, 7.421], [0.786, 8.369, 10.851], [4.059, 3.789, 8.273], [3.34, 1.299, 11.888], [3.346, 1.857, 10.34], [7.15, 3.232, 9.486], [4.502, 2.638, 5.881], [7.608, 0.792, 7.813], [0.862, 3.185, 7.81], [8.03, 2.126, 8.684], [7.226, 7.635, 11.062], [1.826, 1.092, 12.347], [0.797, 4.927, 10.258], [9.959, 5.845, 7.851], [2.048, 3.235, 6.709], [8.568, 8.525, 11.085], [10.395, 0.1, 8.246], [6.845, 7.117, 9.587], [1.39, 3.783, 9.236], [3.802, 5.15, 6.077], [4.339, 9.567, 9.853], [4.184, 10.42, 12.208], [8.996, 0.065, 7.384], [0.694, 4.387, 13.873], [4.419, 3.995, 12.482], [0.916, 9.347, 7.985], [10.12, 3.73, 12.883], [5.755, 2.477, 9.785], [5.963, 8.506, 11.657], [6.688, 1.162, 6.497], [1.842, 5.955, 10.901], [2.917, 7.122, 7.593], [7.433, 6.294, 11.958], [4.126, 0.176, 19.287], [1.326, 3.732, 20.967], [9.226, 7.64, 21.933], [6.818, 0.285, 25.665], [8.059, 1.939, 19.638], [3.663, 7.445, 17.537], [8.748, 6.061, 24.025], [4.932, 4.866, 16.203], [4.681, 8.14, 19.945], [10.012, 4.021, 23.284], [3.664, 3.664, 18.309], [5.543, 9.862, 20.863], [9.992, 7.676, 19.932], [4.762, 1.931, 16.328], [2.766, 2.364, 17.016], [8.042, 5.433, 18.663], [0.24, 2.377, 22.244], [5.346, 5.861, 24.534], [3.993, 5.123, 20.858], [5.654, 2.38, 22.788], [0.842, 8.745, 18.626], [3.658, 9.453, 24.493], [2.651, 7.884, 19.374], [10.409, 5.95, 22.706], [7.684, 7.639, 23.319], [1.358, 0.879, 21.308], [7.556, 5.086, 16.823], [9.168, 2.081, 21.173], [6.73, 4.863, 25.508], [2.197, 5.666, 15.594], [0.45, 7.562, 23.789], [5.578, 9.904, 24.474], [5.327, 6.664, 21.236], [6.577, 8.323, 21.698], [7.492, 2.728, 23.575], [6.434, 5.992, 22.801], [9.986, 6.151, 18.296], [3.96, 7.354, 22.468], [2.07, 2.524, 23.41], [3.988, 10.322, 21.9], [2.822, 0.596, 23.237], [6.144, 7.932, 24.645], [8.023, 7.48, 19.101], [6.318, 3.439, 16.526], [9.083, 3.751, 19.017], [6.463, 0.317, 22.857], [4.704, 4.148, 23.511], [2.903, 9.955, 19.397], [3.591, 6.593, 25.037], [2.93, 4.098, 22.376], [4.107, 2.618, 21.398], [0.816, 0.206, 19.442], [8.626, 9.319, 23.936], [9.97, 0.853, 23.38], [6.252, 5.392, 19.726], [8.983, 2.448, 25.614], [1.359, 7.62, 20.908], [1.919, 5.687, 23.002], [4.538, 1.339, 24.061], [0.544, 4.627, 19.283], [9.938, 5.674, 20.714], [8.26, 0.977, 24.495], [2.481, 3.056, 15.165], [10.263, 9.369, 22.706], [8.384, 4.104, 24.71], [6.56, 2.785, 20.951], [6.496, 2.989, 18.405], [1.764, 0.894, 17.662], [2.541, 7.72, 23.792], [1.537, 9.651, 23.541], [5.061, 3.655, 19.887], [3.344, 5.577, 17.218], [9.96, 9.632, 20.654], [6.843, 0.304, 19.668], [2.103, 5.878, 18.856], [6.551, 8.531, 18.057], [9.839, 6.521, 15.311], [5.424, 0.124, 17.171], [6.169, 7.149, 15.435], [9.236, 9.925, 16.397], [7.926, 2.394, 15.791], [7.091, 1.008, 13.196], [9.999, 2.143, 13.041], [1.014, 3.56, 17.507], [2.713, 8.921, 15.154], [9.753, 2.857, 16.626]]}, "structure_after_r2SCAN": {"cell_angstrom": [10.5, 10.5, 31.0], "elements": "Si O O Si Si Si Si O O Si Si O Si O O O O O O Si O O Si O O O O Si O Si O Si O O O O O O Si O O O Si O Si O Si Si O Si O Si Si O O Si O O O O O O O Si O Si O O O O O O O O O O Hf O O O O O O Hf Hf O Hf Hf Hf Hf O Hf O O Hf Hf Hf O O O O O O Hf Hf O O O O O O O Hf O O Hf O O O O O Hf O Hf O O O O O O O Hf O Hf O Hf Hf O O O Hf O Hf Hf O O O Hg Cs Hg Hg Cs O Cs O O Cs Hg", "tags": "11100111110010101000110110011010100010101011100001110010100110110111010111121121121111111211121121112122112111212211122121112212122112112111221111111111111111", "positions_angstrom": [[0.546, 0.766, 13.197], [4.244, 4.279, 10.896], [3.316, 7.964, 11.7], [3.596, 3.694, 6.726], [5.059, 10.08, 8.545], [7.489, 4.688, 12.224], [2.316, 4.451, 14.576], [10.068, 10.19, 12.41], [10.067, 0.99, 18.851], [1.753, 7.365, 11.771], [6.963, 6.134, 8.313], [6.933, 4.547, 8.603], [10.007, 9.336, 11.04], [4.485, 0.013, 5.335], [6.043, 4.269, 12.868], [4.47, 0.942, 7.849], [0.929, 0.31, 14.634], [0.477, 1.61, 7.992], [4.698, 9.013, 7.398], [1.615, 8.083, 7.184], [3.421, 4.796, 13.398], [10.191, 5.785, 9.453], [4.222, 6.594, 6.678], [0.105, 4.084, 11.442], [7.777, 3.753, 10.917], [10.227, 4.294, 7.335], [6.672, 10.283, 8.712], [4.454, 9.024, 11.368], [4.22, 2.389, 12.721], [5.058, 1.201, 6.332], [8.713, 4.343, 13.243], [3.952, 9.093, 5.934], [9.965, 10.396, 9.803], [4.401, 7.62, 5.398], [2.312, 8.982, 5.975], [0.42, 6.954, 7.112], [1.251, 7.231, 13.239], [8.428, 6.353, 7.61], [4.273, 3.113, 9.74], [5.656, 6.439, 7.421], [0.786, 8.372, 10.866], [4.059, 3.789, 8.273], [3.375, 1.295, 11.854], [3.392, 1.855, 10.309], [7.177, 3.243, 9.494], [4.502, 2.638, 5.881], [7.608, 0.792, 7.813], [0.862, 3.185, 7.81], [8.03, 2.126, 8.684], [7.246, 7.617, 11.076], [1.838, 1.095, 12.226], [0.812, 4.923, 10.271], [9.959, 5.845, 7.851], [2.048, 3.235, 6.709], [8.573, 8.528, 11.098], [10.395, 0.1, 8.246], [6.86, 7.097, 9.601], [1.39, 3.783, 9.236], [3.802, 5.15, 6.077], [4.355, 9.532, 9.846], [4.222, 10.422, 12.189], [8.996, 0.065, 7.384], [0.789, 4.337, 13.966], [4.465, 3.985, 12.49], [0.916, 9.347, 7.985], [10.212, 3.708, 12.949], [5.781, 2.503, 9.802], [5.965, 8.461, 11.672], [6.688, 1.162, 6.497], [1.861, 5.976, 10.867], [2.917, 7.122, 7.593], [7.484, 6.284, 11.98], [4.519, 0.059, 19.63], [1.656, 3.66, 21.223], [9.602, 7.552, 22.166], [7.178, 0.176, 25.897], [8.466, 1.87, 19.829], [3.766, 7.287, 17.707], [9.108, 5.952, 24.257], [5.173, 5.026, 16.449], [5.088, 8.029, 20.129], [10.372, 3.912, 23.516], [4.033, 3.547, 18.425], [5.975, 9.783, 21.219], [10.38, 7.631, 20.187], [5.087, 2.003, 16.306], [3.039, 2.335, 17.097], [8.426, 5.478, 19.012], [0.594, 2.278, 22.535], [5.706, 5.752, 24.767], [4.361, 4.997, 21.072], [6.002, 2.293, 23.045], [1.261, 8.672, 18.922], [4.019, 9.343, 24.725], [3.034, 7.748, 19.686], [10.765, 5.852, 22.944], [8.045, 7.53, 23.551], [1.776, 0.836, 21.523], [7.764, 5.148, 17.185], [9.561, 2.057, 21.348], [7.09, 4.753, 25.741], [2.315, 5.622, 15.689], [0.81, 7.453, 24.021], [5.938, 9.794, 24.707], [5.688, 6.544, 21.464], [6.938, 8.216, 21.938], [7.852, 2.618, 23.807], [6.788, 5.887, 23.016], [10.372, 6.091, 18.524], [4.298, 7.237, 22.647], [2.43, 2.415, 23.642], [4.355, 10.159, 22.145], [3.182, 0.487, 23.47], [6.504, 7.822, 24.877], [8.427, 7.502, 19.396], [6.604, 3.476, 16.784], [9.383, 3.669, 19.149], [6.824, 0.208, 23.09], [5.064, 4.039, 23.744], [3.3, 9.846, 19.599], [3.952, 6.483, 25.269], [3.289, 4.007, 22.626], [4.445, 2.507, 21.632], [1.216, 0.138, 19.723], [8.987, 9.209, 24.168], [10.331, 0.744, 23.612], [6.661, 5.202, 20.024], [9.343, 2.339, 25.846], [1.716, 7.473, 21.182], [2.279, 5.578, 23.234], [4.898, 1.229, 24.293], [0.842, 4.525, 19.591], [10.175, 5.563, 20.915], [8.62, 0.868, 24.728], [2.66, 3.04, 15.251], [10.626, 9.248, 22.981], [8.744, 3.995, 24.942], [6.862, 2.482, 21.112], [6.765, 2.769, 18.57], [2.181, 0.827, 17.825], [2.902, 7.611, 24.025], [1.897, 9.542, 23.773], [5.383, 3.51, 20.112], [3.345, 5.422, 17.416], [10.366, 9.579, 20.909], [7.281, 0.07, 19.771], [2.435, 5.736, 19.195], [7.028, 8.838, 18.419], [9.894, 6.483, 15.4], [5.423, 0.387, 17.659], [6.108, 7.021, 16.799], [9.868, 9.906, 16.64], [8.216, 2.574, 15.988], [7.132, 1.091, 13.5], [10.09, 2.12, 13.135], [1.424, 3.601, 17.681], [2.928, 8.745, 15.121], [10.074, 2.978, 16.825]]}, "run_times": ["melt and quench of 2 cells with the learned potential PET-MAD, 64 runs (158 atoms): 2,548 to 8,130 s each on 4 vCPUs (AMD EPYC, Intel Xeon).", "r²SCAN relaxation, 119 runs (158 atoms): 164 to 1,508 s each on 16 vCPUs (AMD EPYC, Intel Xeon).", "HSE06 single point, 3 runs (158 atoms): 474 to 675 s each on 16 vCPUs (AMD EPYC)."]}